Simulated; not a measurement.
{"formula": "Cs2HgPtCl6", "space_group": "I4/mmm", "property": "spin–orbit splittings at the band edges", "method": {"name": "r²SCAN with spin–orbit coupling", "program": "dft", "known_error": "In our tests on 11 semiconductors with no atom heavier than tellurium, r²SCAN's split-off energies were typically 5% under the measured ones (in Carrier and Wei, arXiv:cond-mat/0403409), while its gaps are usually too narrow, and its spin splittings have had only one test against measurement (Sakano et al., arXiv:1205.3005)."}, "notes": ["The bands, and so the gap, were made self-consistent with spin–orbit coupling, with no atom moved.", "The crystal has an inversion, which with time reversal keeps every level twofold, so no band's spins are split.", "Coordinates of k are in the reciprocal axes of the conventional cell.", "The remaining notes are on the crystal's structure and ground state.", "In our tests on compounds of Rh, Ir, Pd, Pt or Au with oxygen or a halogen, the gap in r²SCAN+rVV10 was typically 30 to 50% narrower than HSE06's, which may itself be too wide.", "With spin–orbit coupling a gap in r²SCAN+rVV10 is usually too narrow, so it needn't be nearer the real one than the gap without."], "values": {"r²SCAN_gap_without_the_coupling_eV": 1.5, "r²SCAN_gap_with_the_coupling_eV": 1.31, "valence_top_at": "near k = (0.01, 0, 0.41)", "conduction_bottom_at": "zone-boundary point k = (0.5, 0.5, 0.5)", "valence_spin_splitting_meV": 0, "valence_spin_splitting_coefficient_α_eV_Å": 0, "conduction_spin_splitting_meV": 0, "conduction_spin_splitting_coefficient_α_eV_Å": 0}, "structure": {"cell": {"a": 7.416, "c": 10.703}, "sites": [["Cs", "4d", 0, 0.5, 0.25], ["Hg", "2a", 0, 0, 0], ["Pt", "2b", 0, 0, 0.5], ["Cl", "4e", 0, 0, 0.2194], ["Cl", "8h", 0.2795, 0.2795, 0]], "relaxed_in": "r²SCAN+rVV10", "starting_structure": "a calculated one, made by putting other elements into a structure from the Materials Project or the Crystallography Open Database and relaxing it with the learned potential PET-OMat"}, "ground_state": {"method": "r²SCAN+rVV10", "program": "dft", "energy_above_hull_meV_per_atom": 31, "magnetic_order": "none"}, "notes_on_the_results": {"notes": ["Without the coupling, neither edge is a threefold level that lies clear of the other bands, so no split-off energy is given."]}, "run_times": {"this_property": ["r²SCAN single point, 2 runs (10 atoms): 7 s (3×3×3 k-mesh) and 12 s (5×5×5 k-mesh) on 4 vCPUs (Intel Xeon).", "r²SCAN single point with band energies, 2 runs (10 atoms, 3×3×3 k-mesh): 10 s (bands at 44 k-points) and 10 s (bands at 21 k-points) on 4 vCPUs.", "r²SCAN+SOC single point with band energies (10 atoms, 3×3×3 k-mesh, with a search for the band edges over many further k-points): 9 s on 16 vCPUs (AMD EPYC).", "Together these used 5.0 vCPU-minutes."]}}